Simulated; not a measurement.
{"formula": "Ba3CrO6", "space_group": "Cmc2_1", "property": "Raman spectrum", "method": {"name": "harmonic modes at Γ, from force constants, Born charges and Raman tensors by perturbation theory in r²SCAN, with Placzek's formula for a powder's areas at 532 nm and 300 K, off resonance", "program": "The DFT code, with our own scripts for the modes, their symmetries and their areas", "known_error": "In our tests on 40 insulators, half of 110 measured Raman lines were met within 1.4%, and nine in ten within 7%; the line of largest area was the one that is measured strongest in 8 of 10 crystals (whose spectra we took from memory), and no efficiency was set against a measured one."}, "notes": ["Strongest means of largest area. Widths aren't calculated, and a narrow line may stand taller.", "Only a few kinds of bond are examined in naming a mode's motion, so it may also stretch others.", "Stability away from Γ wasn't calculated."], "caution": "Some of these results are doubtful; see the notes after them.", "values": {"lines_allowed_by_symmetry": 57, "strongest_line_cm-1": 873, "strongest_line_percent_of_area": 36, "strongest_line_efficiency_1e-9_per_cm_per_sr": 8500, "total_efficiency_1e-9_per_cm_per_sr": 24000, "lines": [{"frequency_cm-1": 35, "symmetry": "A2", "area_percent_of_strongest": null, "kinetic_energy_and_motion": "Ba 74%, O 18%"}, {"frequency_cm-1": 50, "symmetry": "B1", "area_percent_of_strongest": null, "kinetic_energy_and_motion": "Ba 69%, O 27%"}, {"frequency_cm-1": 57, "symmetry": "A1", "area_percent_of_strongest": "<1", "kinetic_energy_and_motion": "Ba 47%, O 37%, Cr 16%"}, {"frequency_cm-1": 64, "symmetry": "B2", "area_percent_of_strongest": "<1", "kinetic_energy_and_motion": "Ba 84%"}, {"frequency_cm-1": 65, "symmetry": "B1", "area_percent_of_strongest": "<1", "kinetic_energy_and_motion": "Ba 90%"}, {"frequency_cm-1": 67, "symmetry": "A2", "area_percent_of_strongest": "<1", "kinetic_energy_and_motion": "Ba 50%, O 49%"}, {"frequency_cm-1": 74, "symmetry": "A1", "area_percent_of_strongest": "<1", "kinetic_energy_and_motion": "Ba 70%, O 17%"}, {"frequency_cm-1": 82, "symmetry": "B2", "area_percent_of_strongest": "<1", "kinetic_energy_and_motion": "O 45%, Cr 31%, Ba 24%; shifts CrO₄ groups"}, {"frequency_cm-1": 86, "symmetry": "A1", "area_percent_of_strongest": "<1", "kinetic_energy_and_motion": "Ba 56%, O 36%"}, {"frequency_cm-1": 91, "symmetry": "B2", "area_percent_of_strongest": "<1", "kinetic_energy_and_motion": "O 67%, Cr 29%; shifts CrO₄ groups"}, {"frequency_cm-1": 92, "symmetry": "A2", "area_percent_of_strongest": "<1", "kinetic_energy_and_motion": "O 53%, Ba 46%"}, {"frequency_cm-1": 92, "symmetry": "B1", "area_percent_of_strongest": "<1", "kinetic_energy_and_motion": "O 43%, Ba 34%, Cr 23%"}, {"frequency_cm-1": 92, "symmetry": "A1", "area_percent_of_strongest": 1, "kinetic_energy_and_motion": "O 46%, Ba 32%, Cr 22%"}, {"frequency_cm-1": 96, "symmetry": "B2", "area_percent_of_strongest": "<1", "kinetic_energy_and_motion": "Ba 96%"}, {"frequency_cm-1": 97, "symmetry": "A1", "area_percent_of_strongest": "<1", "kinetic_energy_and_motion": "Ba 96%"}, {"frequency_cm-1": 99, "symmetry": "A2", "area_percent_of_strongest": "<1", "kinetic_energy_and_motion": "O 43%, Cr 31%, Ba 25%; shifts CrO₄ groups"}, {"frequency_cm-1": 104, "symmetry": "B1", "area_percent_of_strongest": "<1", "kinetic_energy_and_motion": "O 79%, Ba 16%; turns CrO₄ groups"}, {"frequency_cm-1": 107, "symmetry": "A2", "area_percent_of_strongest": "<1", "kinetic_energy_and_motion": "Ba 83%, O 16%"}, {"frequency_cm-1": 115, "symmetry": "A2", "area_percent_of_strongest": "<1", "kinetic_energy_and_motion": "Ba 98%"}, {"frequency_cm-1": 135, "symmetry": "B2", "area_percent_of_strongest": "<1", "kinetic_energy_and_motion": "Ba 96%"}, {"frequency_cm-1": 139, "symmetry": "B2", "area_percent_of_strongest": 3, "kinetic_energy_and_motion": "Ba 84%"}, {"frequency_cm-1": 148, "symmetry": "A1", "area_percent_of_strongest": 6, "kinetic_energy_and_motion": "O 70%, Cr 18%"}, {"frequency_cm-1": 154, "symmetry": "A1", "area_percent_of_strongest": 54, "kinetic_energy_and_motion": "Ba 95%"}, {"frequency_cm-1": 156, "symmetry": "B1", "area_percent_of_strongest": "<1", "kinetic_energy_and_motion": "O 81%, Ba 16%; turns CrO₄ groups"}, {"frequency_cm-1": 158, "symmetry": "A2", "area_percent_of_strongest": "<1", "kinetic_energy_and_motion": "O 88%; turns CrO₄ groups"}, {"frequency_cm-1": 159, "symmetry": "B2", "area_percent_of_strongest": 1, "kinetic_energy_and_motion": "O 62%, Ba 25%"}, {"frequency_cm-1": 167, "symmetry": "B1", "area_percent_of_strongest": "<1", "kinetic_energy_and_motion": "Ba 88%"}, {"frequency_cm-1": 203, "symmetry": "A1", "area_percent_of_strongest": 1, "kinetic_energy_and_motion": "O 91%"}, {"frequency_cm-1": 224, "symmetry": "B1", "area_percent_of_strongest": 5, "kinetic_energy_and_motion": "O 99%"}, {"frequency_cm-1": 260, "symmetry": "A2", "area_percent_of_strongest": "<1", "kinetic_energy_and_motion": "O 94%"}, {"frequency_cm-1": 269, "symmetry": "A2", "area_percent_of_strongest": 1, "kinetic_energy_and_motion": "O 94%"}, {"frequency_cm-1": 292, "symmetry": "B1", "area_percent_of_strongest": 9, "kinetic_energy_and_motion": "O 95%"}, {"frequency_cm-1": 302, "symmetry": "B2", "area_percent_of_strongest": 5, "kinetic_energy_and_motion": "O 96%"}, {"frequency_cm-1": 302, "symmetry": "A1", "area_percent_of_strongest": 1, "kinetic_energy_and_motion": "O 95%"}, {"frequency_cm-1": 326, "symmetry": "B1", "area_percent_of_strongest": 2, "kinetic_energy_and_motion": "O 91%"}, {"frequency_cm-1": 342, "symmetry": "B2", "area_percent_of_strongest": 3, "kinetic_energy_and_motion": "O 97%; bends CrO₄ groups"}, {"frequency_cm-1": 342, "symmetry": "A1", "area_percent_of_strongest": "<1", "kinetic_energy_and_motion": "O 99%; bends CrO₄ groups"}, {"frequency_cm-1": 356, "symmetry": "B2", "area_percent_of_strongest": "<1", "kinetic_energy_and_motion": "O 90%"}, {"frequency_cm-1": 359, "symmetry": "A2", "area_percent_of_strongest": "<1", "kinetic_energy_and_motion": "O 98%; bends CrO₄ groups"}, {"frequency_cm-1": 365, "symmetry": "B1", "area_percent_of_strongest": 5, "kinetic_energy_and_motion": "O 95%; bends CrO₄ groups"}, {"frequency_cm-1": 384, "symmetry": "A1", "area_percent_of_strongest": 3, "kinetic_energy_and_motion": "O 80%, Cr 19%; bends CrO₄ groups"}, {"frequency_cm-1": 393, "symmetry": "A2", "area_percent_of_strongest": 5, "kinetic_energy_and_motion": "O 82%, Cr 17%; bends CrO₄ groups"}, {"frequency_cm-1": 397, "symmetry": "B2", "area_percent_of_strongest": "<1", "kinetic_energy_and_motion": "O 82%, Cr 17%; bends CrO₄ groups"}, {"frequency_cm-1": 406, "symmetry": "B2", "area_percent_of_strongest": 2, "kinetic_energy_and_motion": "O 88%; bends CrO₄ groups"}, {"frequency_cm-1": 406, "symmetry": "A1", "area_percent_of_strongest": 12, "kinetic_energy_and_motion": "O 81%, Cr 19%; bends CrO₄ groups"}, {"frequency_cm-1": 411, "symmetry": "B1", "area_percent_of_strongest": 4, "kinetic_energy_and_motion": "O 85%; bends CrO₄ groups"}, {"frequency_cm-1": 427, "symmetry": "A1", "area_percent_of_strongest": 21, "kinetic_energy_and_motion": "O 94%"}, {"frequency_cm-1": 438, "symmetry": "A2", "area_percent_of_strongest": 1, "kinetic_energy_and_motion": "O 96%"}, {"frequency_cm-1": 473, "symmetry": "B2", "area_percent_of_strongest": "<1", "kinetic_energy_and_motion": "O 94%"}, {"frequency_cm-1": 864, "symmetry": "B2", "area_percent_of_strongest": "<1", "kinetic_energy_and_motion": "O 83%, Cr 17%; stretches Cr–O"}, {"frequency_cm-1": 873, "symmetry": "A1", "area_percent_of_strongest": 100, "kinetic_energy_and_motion": "O 94%; stretches Cr–O"}, {"frequency_cm-1": 886, "symmetry": "B2", "area_percent_of_strongest": "<1", "kinetic_energy_and_motion": "O 82%, Cr 18%; stretches Cr–O"}, {"frequency_cm-1": 894, "symmetry": "B1", "area_percent_of_strongest": 3, "kinetic_energy_and_motion": "O 66%, Cr 34%; stretches Cr–O antisymmetrically"}, {"frequency_cm-1": 895, "symmetry": "A1", "area_percent_of_strongest": 15, "kinetic_energy_and_motion": "O 69%, Cr 31%; stretches Cr–O antisymmetrically"}, {"frequency_cm-1": 903, "symmetry": "A1", "area_percent_of_strongest": 6, "kinetic_energy_and_motion": "O 65%, Cr 35%; stretches Cr–O antisymmetrically"}, {"frequency_cm-1": 914, "symmetry": "B2", "area_percent_of_strongest": "<1", "kinetic_energy_and_motion": "O 65%, Cr 35%; stretches Cr–O antisymmetrically"}, {"frequency_cm-1": 917, "symmetry": "A2", "area_percent_of_strongest": "<1", "kinetic_energy_and_motion": "O 67%, Cr 33%; stretches Cr–O antisymmetrically"}], "optical_modes_by_where_symmetry_allows_them": {"Raman": "13A2", "Raman and infrared": "16A1 + 12B1 + 16B2"}, "mean_electronic_permittivity": 3.99}, "structure": {"cell": {"a": 10.083, "b": 12.743, "c": 6.285}, "sites": [["Ba", "4a", 0, 0.0964, 0], ["Ba", "8b", 0.206, 0.4017, 0.0157], ["Cr", "4a", 0, 0.3142, 0.5646], ["O", "4a", 0, 0.3038, 0.3037], ["O", "4a", 0, 0.4385, 0.6426], ["O", "8b", 0.1315, 0.2579, 0.6694], ["O", "8b", 0.1624, 0.0046, 0.2599]], "relaxed_in": "r²SCAN", "starting_structure": "a calculated one from the Alexandria database"}, "ground_state": {"method": "r²SCAN", "program": "dft", "energy_above_hull_meV_per_atom": 18, "magnetic_order": "none"}, "notes_on_the_results": {"notes": ["Its lines under 50 cm⁻¹ aren't counted among the strongest, in the shares or in the efficiencies. They lie close to the laser's own line, and their areas go nearly as the inverse square of an unsure frequency. As calculated, and in percent of the strongest line above 50 cm⁻¹, those areas are under 1 at 35 and 2 at 50 cm⁻¹.", "In the vibration at 873 cm⁻¹, with the largest move of an atom taken as 0.1 Å, the first-order changes of length include +0.04 to +0.12 Å for Cr–O (1.64 to 1.66 Å long) and −0.03 to 0.00 Å for Ba–O (2.40 to 2.78 Å long, and changing most at 2.78).", "For the three strongest lines above 50 cm⁻¹, the sites with at least 15% of the kinetic energy are: O2 (54%), O3 (22%) and O1 (19%) in the A1 line at 873 cm⁻¹; Ba2 (49%) and Ba1 (46%) in the A1 line at 154 cm⁻¹; O4 (81%) in the A1 line at 427 cm⁻¹. An element's sites are numbered in the structure's order.", "With a least direct gap of only 0.95 eV in r²SCAN, the Raman strengths are rough, and in our test a gap of 1.2 eV gave ZnO the wrong strongest line. They grow fast as a gap narrows, so any error in the gap shows in them, and a laser of 2.33 eV that is near the real gap, or above it, gives other strengths, by resonance.", "Polar modes are given at their transverse frequencies, with only the Raman area that is scattered within about 15 cm⁻¹ of those. Their longitudinal and oblique waves scatter at other frequencies, up to 931 cm⁻¹, and are left out of the lines, the total and the shares.", "The remaining notes are on the crystal's structure and ground state.", "At its size, the gap in r²SCAN is typically 20 to 40% too narrow, by our tests, and can be under half the real one."]}, "run_times": {"this_property": ["r²SCAN DFPT Γ-point phonons, permittivity and Born charges with their ground state (20 atoms, 54 k-points, further k-points of its own for the field's response): 1.8 min on 16 vCPUs (AMD EPYC).", "r²SCAN DFPT Raman tensors and χ⁽²⁾ with their ground state (20 atoms, 36 k-points, further k-points of its own for the field's response): 2.5 min on 16 vCPUs (AMD EPYC).", "Together these used 69 vCPU-minutes."]}}